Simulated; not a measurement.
{"formula": "Ag5Cl2F3", "space_group": "C2/m", "property": "electric field gradients and quadrupole couplings", "method": {"name": "r²SCAN", "program": "dft", "known_error": "In our tests on 74 crystals, 83 quadrupole couplings of various elements lay typically 10% from the measured ones, and within 25% four times in five, though small ones can be far off."}, "notes": ["The gradients are for atoms at rest. Vzz is the tensor's principal value of largest size. A coupling is the size of eQVzz/h, for the isotope's tabulated quadrupole moment Q (Stone, IAEA, INDC(NDS)-0833, 2021). A site's number counts its element's sites in the structure's order.", "The remaining notes are on the crystal's structure and ground state.", "r²SCAN puts Cu's and Ag's filled d levels too high, so such a compound's gap is typically 1 to 2 eV too narrow, and can close."], "values": {"sites": {"Ag1": {"Vzz_1e21_V_per_m2": -4.48, "asymmetry": 0.08}, "Ag2": {"Vzz_1e21_V_per_m2": 4.27, "asymmetry": 0.77}, "Ag3": {"Vzz_1e21_V_per_m2": 3.83, "asymmetry": 0.57}, "Cl": {"Vzz_1e21_V_per_m2": -3.07, "asymmetry": 0.13, "Vzz_axis": "along c", "isotope": "35Cl", "quadrupole_coupling_size_MHz": 6.07, "highest_NQR_line_MHz": 3.04}, "F1": {"Vzz_1e21_V_per_m2": -3.58, "asymmetry": 0.45}, "F2": {"Vzz_1e21_V_per_m2": -1.3, "asymmetry": 0.51}}}, "structure": {"cell": {"a": 12.6, "b": 3.88, "c": 8.461, "beta": 123.68}, "sites": [["Ag", "2a", 0, 0, 0], ["Ag", "4i", 0.0952, 0, 0.442], ["Ag", "4i", 0.2923, 0, 0.1931], ["Cl", "4i", 0.338, 0, 0.7378], ["F", "2d", 0, 0.5, 0.5], ["F", "4i", 0.1144, 0, 0.8479]], "relaxed_in": "r²SCAN", "starting_structure": "a calculated one from the Alexandria database"}, "ground_state": {"method": "r²SCAN", "program": "dft", "energy_above_hull_meV_per_atom": 4, "magnetic_order": "none"}, "notes_on_the_results": {"notes": ["By Löwdin's projections, Cl's p orbital along the axis of Vzz holds 1.88 electrons, and the two across it 1.84 each on average. These counts move charge from anions to cations, so they compare only between sites with like neighbours, and to about 0.03 electron. In our tests an imbalance of under 0.2 electron followed the gradient poorly."]}, "run_times": {"this_property": ["r²SCAN single point with electric field gradients (10 atoms, 240 k-points): 20 s on 4 vCPUs (Intel Xeon).", "r²SCAN single point (10 atoms, 240 k-points): 16 s on 4 vCPUs (Intel Xeon).", "Together these used 2.4 vCPU-minutes."]}}